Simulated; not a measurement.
{"formula": "MnSc2O4", "space_group": "Fd-3m", "property": "magnetic ordering temperature, exchange couplings and magnons", "method": {"name": "r²SCAN+U (U = 1.7 eV on Mn) fit to collinear orders' energies, with a classical Monte Carlo", "program": "The DFT code and UppASD 6.0.2", "known_error": "On oxides and fluorides with a U it was mostly too low, and came within a quarter of the measured ordering temperature for 7 of 9 in our first test but only 1 of 11 in a second, where it gave 0.1 to 2 times the measured one, and it was far too high for a ferromagnetic iodide."}, "notes": ["These values belong to the calculated collinear order, which may well not be the real one, and another order would have others.", "The couplings are from the energies of collinear orders, with the relaxed crystal held. 9 runs were made, in cells of up to 28 atoms. The k-meshes have 32 to 64 points.", "The Curie–Weiss temperature is much rougher than an ordering temperature, and can have the wrong sign where couplings compete.", "A coupling's neighbours are the number of such pairs that an atom of its first site has, on average.", "With the same couplings, quantum spins S would have mean-field and Curie–Weiss temperatures (S + 1)/S times as large as these classical ones.", "With a U the couplings and magnons may still be too strong. Classical spins order too low, which can hide that in the temperature.", "The remaining notes are on the crystal's structure and ground state.", "In our tests on oxides of divalent Mn or Ni, the gap in r²SCAN with a U was mostly too narrow, by up to 1.8 eV.", "r²SCAN+U can choose the wrong magnetic order, or give one to a crystal that really has none."], "caution": "Some of these results are doubtful; see the notes after them.", "structure": {"origin_choice": 2, "cell": {"a": 8.842}, "sites": [["Mn", "8a", 0.125, 0.125, 0.125], ["Sc", "16d", 0.5, 0.5, 0.5], ["O", "32e", 0.2614, 0.2614, 0.2614]], "relaxed_in": "r²SCAN+U (U = 1.7 eV on Mn)", "starting_structure": "a calculated one from the Open Quantum Materials Database"}, "values": {"neel_temperature_K": null, "mean_field_temperature_K": null, "curie_weiss_temperature_K": -33, "model_keeps_the_order": null, "magnon_bandwidth_meV": null, "mean_spins_with_what_they_induce_μB": {"Mn": 5.0}, "chief_couplings": [{"pair": "Mn–Mn", "distance_Å": 3.83, "neighbours": 4, "spins": "opposed", "J_meV": -1.32}, {"pair": "Mn–Mn", "distance_Å": 6.25, "neighbours": 12, "spins": "parallel", "J_meV": -0.24}, {"pair": "Mn–Mn", "distance_Å": 7.33, "neighbours": 12, "spins": "opposed", "J_meV": -0.03}]}, "ground_state": {"method": "r²SCAN+U", "program": "dft", "energy_above_hull_meV_per_atom": 0, "magnetic_order": "antiferromagnetic"}, "notes_on_the_results": {"notes": ["They are fitted to E = −Σ J e·e over pairs of unit vectors, so a positive J favours parallel spins. There are 3 couplings, out to 7.3 Å, which take in those of longer bonds. The fit misses the energies by 0.08 meV per spin, where those energies span 5.7 meV per spin. So large a misfit could hide weak couplings that matter, so the results are rough.", "All of one atom's couplings add up to: Mn +2.72 meV. In such a sum each counts as positive where it favours this order. In the model, parallel spins lie 5.6 meV per spin above this order, with the structure held.", "Cooled in UppASD, the model ends in a spiral or canted state, 0.07 meV per spin below this order. That gain is 5.0% of the cooled state's energy. In that state the Mn–Mn pairs at 3.83 Å that are opposed in this order have a mean cosine of −0.77, and the Mn–Mn pairs at 6.25 Å that are parallel in this order have a mean cosine of +0.45. The gain is under twice what the fit misses its own energies by, so it doesn't show which state is really lower.", "In a classical Monte Carlo (UppASD) the cooled state orders at 1.2 K, against 11 K in mean field. Since that state isn't the collinear order that was calculated, neither of its temperatures is given as a value. Many other orders have almost the same energy, and the order in which the simulated sample began may only be frozen in, so the Monte Carlo's figure is an upper bound."]}, "run_times": {"this_property": ["r²SCAN+U single point, 9 runs (spin-polarised): from 7 s (14 atoms, 4×4×4 k-mesh) to 42 s (28 atoms, 36 k-points) on 4 vCPUs (AMD EPYC), summing to 3.5 min.", "UppASD, classical Heisenberg Monte Carlo temperature scan with the model's ground state (2 spins and 28 couplings per cell, supercells of some thousands of spins): 23 s on 16 vCPUs (AMD EPYC).", "Together these used 20 vCPU-minutes."]}}